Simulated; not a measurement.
{"material": "amorphous SiO₂/largely crystalline HfO₂ with an oxide layer of 75% Dy and 25% Rb", "family": "dipole layers between amorphous silica and largely crystalline hafnia", "design": {"dopant": "Rb", "codopant": "Dy", "share": 75}, "added_cations_1e14_per_cm2": {"Dy": 5.44, "Rb": 1.81}, "method": "Learned potentials made this structure. NEP89 quenched the two films, and PET-MAD relaxed them, and then, with every mass set to 25 u, melted the middle of the stack at 5000 K, held it at 3200 K for 4.5 ps, cooled it to 1400 K in 9 ps and then to 100 K, and relaxed it. r²SCAN in our DFT code at 500 eV (PAW, Γ point, dipole correction) then relaxed it for up to 12 steps, towards 0.12 eV/Å. Atoms tagged 0 stayed where the potentials put them, and those tagged 2 moved as one body. The undoped stacks' and crystalline oxides' values were calculated beforehand in our DFT code, with the same PAW files. A threshold shift is the vacuum step of a blank, which is the same stack with a layer of HfO₂, less this stack's. The learned potential is poor for open 4f shells, so it melted Y in place of Dy, and only the DFT relaxation tells the two apart. There Dy is trivalent, with its 4f electrons held in the core, so their levels are left out of the gap.", "check_against_measurements": "This method missed its check: for six elements, differences between mean shifts were 0.32 V off, where 0.25 was allowed and predicting no change gives 0.44. That supports a large change's direction, and not its size. The other quantities are unchecked. Measured with Dy alone, in other stacks: about −0.25 V from a 1 nm cap, of which an unknown share reached the interface (Van Elshocht et al., Journal of Vacuum Science and Technology B 27, 209, 2009). No measured shift was compared for Rb.", "limits": "There is no silicon channel, gate metal or fixed charge, and the layer was put at the interface by hand. The potentials have no explicit long-range electrostatics. PET-MAD's energies favour large dipoles more than r²SCAN's do, so it probably exaggerates differences between layers. The slab's free faces can set its gap. The melt's height is fixed by an assumed volume for each oxide, which the added thickness mostly repeats.", "note": "This is one small glass. Its step scatters from glass to glass by 0.6 to 1.2 V, depending on the layer, so only the mean of many is a prediction. A state's shares are as our DFT code divides it among the atoms, and another division would give other shares.", "caution": "Some of these results are doubtful; see the notes after them.", "zero_of_the_shifts": "The blank only adds HfO₂ to HfO₂, which should shift nothing, yet its vacuum step lies 0.26 ± 0.05 V from that of the stack with no layer, for an unknown cause. So the zero of these shifts is unsure by about that much, and those from the blank were mostly more negative than the measured ones.", "threshold_shift_of_all_cells_V": {"mean": -0.789, "standard_error": 0.092, "cells": 127, "mean_from_the_stack_with_no_layer": -0.521}, "r2SCAN": {"vacuum_step_hafnia_less_silica_eV": -0.544, "slab_gap_eV": 3.614, "highest_filled_state_shares": {"Si": 0.07, "O": 0.93, "Hf": 0.0, "Rb": 0.0, "Dy": 0.0}, "lowest_empty_state_shares": {"Si": 0.2, "O": 0.62, "Hf": 0.09, "Rb": 0.03, "Dy": 0.06}, "threshold_shift_V": -1.239, "largest_force_left_eV_per_angstrom": 0.448, "dopants": {"Dy": {"effective_coordination_number": 5.25, "oxygen_bond_angstrom": 2.261, "share_of_its_oxygens_on_Si": 0.46, "share_of_its_oxygens_on_Hf": 0.58}, "Rb": {"effective_coordination_number": 7.67, "oxygen_bond_angstrom": 3.038, "share_of_its_oxygens_on_Si": 0.88, "share_of_its_oxygens_on_Hf": 0.12}}, "Si_O_Si_bridges": 42, "oxygens_on_one_Si": 12, "O_O_bonds": 0}, "structure_from_the_learned_potentials": {"cell_angstrom": [10.5, 10.5, 29.0], "elements": "Si Si Si O O Si O Si O O O O O Si O Si O Si O O O Si O O Si O O O O O Si Si Si O Si Si O Si O O O O Si O Si O O O O O Si Si O O O Si Si O O O Si O O Si O O O O O O O O O O Hf O Hf Hf Hf O O Hf O O O O O O Hf Hf O Hf Hf O O Hf Hf O O Hf Hf Hf O O O Hf O Hf O Hf Hf O O O O O Hf O O Hf O O O O O O O O O O Hf O O O O O Hf O O Hf O O O Hf Rb O Dy O Dy O O Dy O O Dy O Dy O Dy O O Rb", "tags": "011111111000010101011101111100100011001111100111110000000001000010010111211122221121122112212122121221212111221211121122111121211211222121222221111111111111111111", "positions_angstrom": [[6.223, 4.49, 6.584], [6.151, 4.33, 9.688], [8.537, 2.592, 10.506], [1.506, 1.325, 11.301], [9.486, 8.254, 17.64], [2.312, 5.842, 9.86], [1.217, 4.914, 9.054], [10.017, 9.056, 12.767], [1.312, 7.006, 10.395], [4.187, 0.811, 5.933], [7.568, 8.087, 6.035], [6.368, 3.982, 8.112], [7.666, 4.291, 5.836], [3.707, 4.411, 14.641], [9.73, 7.758, 7.516], [3.056, 1.191, 11.622], [4.166, 2.169, 8.127], [7.722, 0.585, 12.436], [9.373, 4.705, 7.77], [8.717, 1.864, 11.941], [3.24, 0.303, 13.062], [2.404, 9.374, 13.036], [4.89, 8.663, 6.388], [8.72, 9.966, 13.043], [9.933, 6.934, 16.802], [6.184, 5.9, 9.962], [5.081, 8.235, 10.79], [7.127, 0.05, 10.984], [3.679, 10.112, 8.227], [10.27, 10.38, 7.244], [7.479, 0.15, 9.383], [9.988, 9.17, 8.258], [6.169, 7.696, 6.844], [6.127, 0.39, 8.409], [5.251, 7.239, 9.636], [3.923, 4.114, 11.783], [9.416, 6.224, 5.487], [9.2, 7.764, 5.981], [9.878, 3.451, 10.209], [2.69, 4.992, 11.216], [4.172, 5.482, 15.794], [10.285, 9.012, 11.138], [1.203, 8.614, 10.437], [8.571, 9.499, 8.935], [10.389, 3.931, 8.783], [2.935, 8.318, 14.108], [8.296, 1.575, 9.284], [7.387, 3.717, 10.561], [3.708, 6.429, 9.196], [6.762, 1.132, 13.582], [9.216, 4.729, 6.14], [3.746, 9.859, 6.607], [6.428, 7.874, 8.468], [5.076, 3.48, 5.978], [2.205, 9.547, 6.066], [0.645, 10.102, 5.91], [0.906, 2.618, 6.241], [0.977, 9.071, 8.878], [0.717, 1.18, 5.439], [4.88, 3.77, 10.526], [3.995, 2.358, 6.507], [5.842, 6.102, 6.546], [2.51, 2.918, 6.115], [4.596, 0.791, 8.89], [4.18, 0.924, 10.463], [0.59, 2.769, 7.861], [10.373, 3.712, 5.564], [2.4, 9.078, 11.415], [10.183, 8.895, 5.215], [9.811, 7.545, 13.205], [3.313, 2.698, 12.286], [4.534, 4.721, 13.172], [9.898, 4.629, 21.962], [2.829, 6.061, 18.094], [9.899, 1.579, 16.322], [2.942, 0.841, 18.136], [1.149, 0.494, 22.255], [6.398, 8.402, 23.352], [2.894, 3.156, 23.355], [6.398, 9.876, 21.963], [6.07, 3.34, 17.746], [9.88, 2.097, 19.683], [6.397, 1.904, 21.77], [1.237, 0.748, 20.091], [4.617, 8.5, 19.794], [4.646, 1.859, 23.728], [1.148, 1.864, 23.728], [8.33, 0.197, 16.329], [6.423, 2.205, 19.601], [9.898, 3.158, 23.355], [2.899, 9.879, 21.969], [9.757, 7.278, 19.713], [6.395, 3.154, 23.354], [10.366, 3.12, 17.77], [1.148, 7.112, 23.728], [9.901, 8.406, 23.356], [4.727, 10.015, 18.301], [2.898, 1.906, 21.769], [4.684, 3.343, 19.87], [4.647, 0.492, 22.254], [4.645, 5.74, 22.248], [8.065, 9.952, 18.289], [6.401, 7.152, 21.766], [4.6, 5.98, 20.041], [8.143, 1.859, 23.726], [1.313, 10.081, 18.353], [1.03, 0.098, 16.46], [2.971, 2.168, 19.692], [8.149, 7.109, 23.721], [1.147, 5.745, 22.252], [6.408, 7.317, 19.58], [1.144, 4.306, 23.781], [8.206, 3.239, 19.431], [1.148, 3.276, 20.005], [6.457, 0.787, 18.146], [4.646, 4.3, 23.776], [1.239, 4.608, 18.544], [1.166, 5.953, 20.13], [9.904, 1.908, 21.771], [2.898, 8.404, 23.354], [1.044, 8.44, 19.566], [8.997, 6.045, 15.833], [6.385, 8.759, 18.024], [8.123, 0.77, 20.098], [8.146, 4.302, 23.777], [8.149, 6.046, 20.118], [9.9, 9.879, 21.968], [6.313, 5.95, 18.075], [10.062, 5.876, 18.111], [6.397, 4.626, 21.962], [2.898, 7.399, 19.636], [9.908, 0.576, 18.317], [4.649, 7.107, 23.721], [2.896, 7.156, 21.768], [9.908, 7.158, 21.769], [4.661, 0.772, 20.045], [8.146, 5.741, 22.25], [8.192, 8.557, 19.83], [2.894, 4.628, 21.966], [8.147, 0.49, 22.255], [4.65, 9.549, 23.779], [8.146, 9.551, 23.78], [1.15, 9.554, 23.785], [4.65, 4.736, 18.303], [8.772, 6.627, 10.613], [0.843, 9.724, 13.434], [8.044, 4.446, 17.532], [2.877, 3.515, 18.052], [2.84, 1.204, 15.724], [4.665, 0.099, 16.282], [0.697, 2.096, 14.883], [3.038, 7.376, 16.049], [4.103, 2.911, 15.151], [2.122, 4.616, 14.247], [0.854, 2.85, 12.859], [9.961, 4.392, 12.945], [0.189, 5.876, 14.154], [0.888, 7.024, 16.098], [6.496, 1.372, 15.791], [2.988, 8.752, 17.854], [8.271, 2.843, 16.0], [7.308, 4.196, 13.565]]}, "structure_after_r2SCAN": {"cell_angstrom": [10.5, 10.5, 29.0], "elements": "Si Si Si O O Si O Si O O O O O Si O Si O Si O O O Si O O Si O O O O O Si Si Si O Si Si O Si O O O O Si O Si O O O O O Si Si O O O Si Si O O O Si O O Si O O O O O O O O O O Hf O Hf Hf Hf O O Hf O O O O O O Hf Hf O Hf Hf O O Hf Hf O O Hf Hf Hf O O O Hf O Hf O Hf Hf O O O O O Hf O O Hf O O O O O O O O O O Hf O O O O O Hf O O Hf O O O Hf Rb O Dy O Dy O O Dy O O Dy O Dy O Dy O O Rb", "tags": "011111111000010101011101111100100011001111100111110000000001000010010111211122221121122112212122121221212111221211121122111121211211222121222221111111111111111111", "positions_angstrom": [[6.223, 4.49, 6.584], [6.094, 4.321, 9.678], [8.466, 2.589, 10.429], [1.566, 1.173, 11.0], [9.748, 8.204, 17.225], [2.315, 5.866, 9.894], [1.223, 4.889, 9.117], [10.054, 8.963, 12.693], [1.277, 7.003, 10.421], [4.187, 0.811, 5.933], [7.568, 8.087, 6.035], [6.368, 3.982, 8.112], [7.666, 4.291, 5.836], [4.116, 4.398, 14.586], [9.73, 7.758, 7.516], [3.063, 1.174, 11.521], [4.166, 2.169, 8.127], [7.784, 0.54, 12.375], [9.373, 4.705, 7.77], [8.797, 1.814, 11.822], [3.238, 0.284, 12.953], [2.527, 9.28, 12.87], [4.89, 8.663, 6.388], [8.852, 9.994, 12.989], [10.276, 6.916, 16.39], [6.149, 5.887, 9.972], [5.146, 8.266, 10.789], [7.174, 0.015, 10.943], [3.679, 10.112, 8.227], [10.27, 10.38, 7.244], [7.473, 0.142, 9.348], [9.988, 9.17, 8.258], [6.169, 7.696, 6.844], [6.127, 0.39, 8.409], [5.242, 7.252, 9.65], [3.902, 4.074, 11.724], [9.416, 6.224, 5.487], [9.2, 7.764, 5.981], [9.827, 3.428, 10.176], [2.744, 5.123, 11.293], [4.905, 5.391, 15.618], [10.309, 9.058, 11.07], [1.223, 8.62, 10.402], [8.571, 9.499, 8.935], [10.389, 3.931, 8.783], [3.206, 8.197, 13.786], [8.25, 1.585, 9.207], [7.303, 3.678, 10.575], [3.69, 6.478, 9.202], [6.808, 1.146, 13.435], [9.216, 4.729, 6.14], [3.746, 9.859, 6.607], [6.428, 7.874, 8.468], [5.076, 3.48, 5.978], [2.205, 9.547, 6.066], [0.645, 10.102, 5.91], [0.906, 2.618, 6.241], [0.977, 9.071, 8.878], [0.717, 1.18, 5.439], [4.767, 3.752, 10.393], [3.995, 2.358, 6.507], [5.842, 6.102, 6.546], [2.51, 2.918, 6.115], [4.596, 0.791, 8.89], [4.279, 0.931, 10.466], [0.59, 2.769, 7.861], [10.373, 3.712, 5.564], [2.496, 9.078, 11.249], [10.183, 8.895, 5.215], [9.77, 7.434, 12.994], [3.169, 2.699, 12.169], [4.729, 4.59, 13.022], [10.283, 4.546, 21.526], [3.191, 5.98, 17.666], [10.206, 1.548, 15.954], [3.298, 0.769, 17.702], [1.534, 0.412, 21.819], [6.783, 8.32, 22.916], [3.279, 3.073, 22.918], [6.783, 9.794, 21.526], [6.486, 3.253, 17.302], [10.271, 2.023, 19.271], [6.782, 1.821, 21.333], [1.613, 0.661, 19.66], [4.979, 8.42, 19.372], [5.031, 1.777, 23.291], [1.533, 1.782, 23.291], [8.628, 0.229, 15.966], [6.805, 2.132, 19.203], [10.283, 3.075, 22.918], [3.284, 9.796, 21.532], [10.118, 7.232, 19.296], [6.78, 3.072, 22.918], [10.716, 3.091, 17.375], [1.533, 7.03, 23.292], [10.286, 8.324, 22.92], [5.077, 9.927, 17.875], [3.283, 1.824, 21.333], [5.091, 3.259, 19.435], [5.033, 0.41, 21.818], [5.03, 5.658, 21.811], [8.415, 9.89, 17.875], [6.786, 7.07, 21.329], [4.976, 5.904, 19.597], [8.529, 1.777, 23.289], [1.682, 10.009, 17.917], [1.362, 0.074, 16.045], [3.361, 2.094, 19.262], [8.534, 7.027, 23.285], [1.532, 5.663, 21.815], [6.788, 7.258, 19.162], [1.529, 4.224, 23.344], [8.585, 3.156, 19.036], [1.526, 3.192, 19.596], [6.79, 0.711, 17.768], [5.031, 4.218, 23.339], [1.622, 4.534, 18.144], [1.562, 5.875, 19.71], [10.289, 1.826, 21.334], [3.284, 8.322, 22.918], [1.402, 8.365, 19.121], [9.407, 5.954, 15.435], [6.75, 8.685, 17.61], [8.498, 0.692, 19.675], [8.531, 4.219, 23.34], [8.56, 5.958, 19.682], [10.285, 9.796, 21.531], [6.761, 5.862, 17.699], [10.482, 5.865, 17.686], [6.782, 4.544, 21.526], [3.26, 7.321, 19.203], [10.274, 0.51, 17.909], [5.034, 7.025, 23.285], [3.282, 7.073, 21.331], [10.294, 7.076, 21.332], [5.015, 0.686, 19.624], [8.532, 5.658, 21.814], [8.548, 8.494, 19.442], [3.28, 4.546, 21.529], [8.533, 0.408, 21.818], [5.035, 9.467, 23.343], [8.531, 9.468, 23.344], [1.535, 9.472, 23.348], [5.072, 4.672, 17.865], [8.775, 6.69, 10.339], [0.96, 9.472, 13.328], [8.489, 4.409, 17.186], [3.265, 3.463, 17.676], [3.189, 1.037, 15.263], [5.026, 0.046, 15.895], [0.925, 2.024, 14.433], [3.357, 7.143, 15.679], [4.35, 2.868, 15.001], [2.639, 5.076, 14.534], [0.453, 2.495, 12.439], [10.213, 4.391, 12.785], [0.654, 5.934, 13.751], [1.187, 7.165, 15.68], [6.756, 1.539, 15.608], [3.345, 8.662, 17.425], [8.649, 2.866, 15.602], [7.532, 5.161, 13.546]]}, "notes_on_the_results": {"known_limit": "Where our DFT code holds a lanthanide's 4f shell in the core, it uses pslibrary's PAW files with an added f projector. That projector was set by agreement with VASP, so a repeat in VASP isn't wholly independent. "}, "run_times": ["melt and quench of 2 cells with the learned potential PET-MAD, 64 runs (162 atoms): 2,013 to 7,165 s each on 4 vCPUs (AMD EPYC, Intel Xeon).", "r²SCAN relaxation in our DFT code, 127 runs (162 atoms): 134 to 1,082 s each on 16 vCPUs (AMD EPYC, Intel Xeon).", "HSE06 single point in our DFT code, 4 runs (162 atoms): 441 to 840 s each on 16 vCPUs (AMD EPYC, Intel Xeon)."]}